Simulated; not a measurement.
{"formula": "KNa2BO3", "space_group": "Pmmn", "property": "orbital make-up of the electronic states", "method": {"name": "r²SCAN, with Löwdin's projections of the states", "program": "our DFT code", "known_error": "In our tests on 61 crystals, our DFT code and VASP agreed within 0.05 eV on a centre and 1 point on a share nine times in ten, but another choice of orbitals often changes a share by 10 to 60% of itself, and typically moves a centre by 0.1 eV, or by 0.3 for an early metal's d and 0.7 for a metal's p."}, "notes": ["Our DFT code projects the states on free atoms' orbitals, made orthogonal by Löwdin's method, and our own script averages over energy, so counts and shares are approximate.", "A shell's centre is the mean energy of the middle 80% of its filled states, over all its element's atoms, and its marks are the means around their 10% and 90% points. Its count includes its share of the bonds, so a formally empty shell has one too.", "What a shell has below the lowest energy that is counted, as in the 2s bands of N, O and F, is left out, so its count can be short.", "Energies are from the valence-band top, and states are counted down to −12 eV, or −17 for K 3p. A shell may have gaps between its marks, so its centre is a mean and needn't be a level. Weight in a distant band can pull a mark far out, and the centre too.", "The shares of the highest filled and the lowest empty state are means over any states that are degenerate with them. Those within 0.3 eV can differ, since a flatter band nearby can outweigh that state.", "The remaining notes are on the crystal's structure and ground state.", "The gap in r²SCAN is typically 20 to 30% too narrow, by our tests."], "caution": "Some of these results are doubtful; see the notes after them.", "values": {"filled_shells": {"K 3p": {"electrons_per_atom": 6.0, "centre_eV": -13.06, "lower_mark_eV": -13.2, "upper_mark_eV": -12.9}, "B 2p": {"electrons_per_atom": 1.1, "centre_eV": -4.04, "lower_mark_eV": -4.4, "upper_mark_eV": -3.7}, "O 2p": {"electrons_per_atom": 5.1, "centre_eV": -2.37, "lower_mark_eV": -4.9, "upper_mark_eV": -0.6}}, "shares_within_0.3_eV_of_the_valence_band_top_percent": {"O 2p": 98, "the rest": 2}, "shares_within_0.3_eV_of_the_conduction_band_bottom_percent": {"O 2p": 2, "the rest": 98}, "shares_of_the_highest_filled_state_percent": {"O 2p": 99, "the rest": 1}, "shares_of_the_lowest_empty_state_percent": {"the rest": 100}}, "structure": {"origin_choice": 2, "cell": {"a": 5.581, "b": 5.983, "c": 5.55}, "sites": [["K", "2a", 0.25, 0.25, 0.0779], ["Na", "4e", 0.25, 0.5208, 0.6255], ["B", "2b", 0.25, 0.75, 0.2041], ["O", "2b", 0.25, 0.75, 0.9558], ["O", "4f", 0.5371, 0.25, 0.6648]], "relaxed_in": "r²SCAN", "starting_structure": "a measured one from the Crystallography Open Database"}, "ground_state": {"method": "r²SCAN", "program": "our DFT code", "energy_above_hull_meV_per_atom": 0, "magnetic_order": "none"}, "notes_on_the_results": {"notes": ["The highest energy at which K 3p holds most of the states is −12.81 eV, and the next band begins 7.00 eV above that.", "The rest of the states lies in shells that aren't named, such as most elements' outer s, or in no orbital, as between the atoms. At the conduction-band bottom it is so large that the named shells are a poor description. Most metals' empty p shells aren't projected on, so their neighbours' counts and shares take in part of that weight."]}, "run_times": {"this_property": ["Our DFT code, r²SCAN single point with density of states (14 atoms, 5×5×5 k-mesh, 10×10×10 k-mesh for the density of states): 17 s on 16 vCPUs (AMD EPYC)."]}}